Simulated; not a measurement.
{"formula": "Ir6Al2B", "space_group": "Fm-3m", "property": "plasma frequency and Fermi velocity", "method": {"name": "r²SCAN", "program": "The DFT code and BoltzTraP2 26.3.1", "known_error": "In our tests on 28 metals, its plasma frequencies missed the measured ones by 13% in the median and were mostly too high, most of all in the magnets Fe and FeSn, at 1.7 and 2.6 times the measured."}, "notes": ["BoltzTraP2 interpolated the bands from 165 irreducible k-points. The sums over the Fermi surface are at 300 K, without spin–orbit coupling. The plasma frequency is Drude's, unscreened. All electrons are taken to have one mean free path λ, which isn't calculated. Correlations that make electrons heavier are left out."], "values": {"plasma_frequency_eV": 4.56, "rms_fermi_velocity_1e5_m_per_s": 5.09, "resistivity_times_mean_free_path_1e-16_ohm_m2": 12.6}, "structure": {"cell": {"a": 7.869}, "sites": [["Ir", "24e", 0.2585, 0, 0], ["Al", "8c", 0.25, 0.25, 0.25], ["B", "4a", 0, 0, 0]], "relaxed_in": "r²SCAN", "starting_structure": "a calculated one from the Alexandria database"}, "ground_state": {"method": "r²SCAN", "program": "dft", "energy_above_hull_meV_per_atom": 87, "magnetic_order": "none"}, "notes_on_the_results": {"notes": ["On their own k-mesh, these sums have 0.41 states per eV and atom at the Fermi level.", "The remaining notes are on the crystal's structure and ground state.", "Spin–orbit coupling takes the ground state's density of states at the Fermi level from 0.45 to 0.56 per eV per atom."]}, "run_times": {"this_property": ["r²SCAN single point with band energies, 3 runs (9 atoms, 7×7×7 k-mesh): from 9 s (bands at 35 k-points) to 25 s (bands at 165 k-points) on 4 vCPUs (Intel Xeon), summing to 45 s.", "r²SCAN single point with band energies, 2 runs (9 atoms, 7×7×7 k-mesh, bands at 320 k-points): 9 to 12 s each on 16 vCPUs (AMD EPYC).", "BoltzTraP2, band interpolation and Boltzmann transport, 3 runs (9 atoms): from 6 s (6 bands, 35 irreducible k-points) to 10 s (7 bands, 165 irreducible k-points) on 4 vCPUs (Intel Xeon), summing to 25 s.", "Together these used 10 vCPU-minutes."]}}